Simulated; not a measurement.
{"formula": "NaV(AsO4)(CO3)", "space_group": "P2_1", "property": "Bader charges", "method": {"name": "r²SCAN+U (U = 1 eV on V), with Bader's analysis of the density", "program": "our DFT code", "known_error": "In our tests on over 100 crystals, our DFT code's and VASP's mean charges of an element differed by 0.01 e in the median, and by about 0.3 e at most, in perchlorates, where our DFT code's match a calculation with all the electrons."}, "notes": ["Sites are numbered by element in the order of the structure's list, and are given only where an element's atoms differ by 0.05 e or more.", "A Bader charge is not an oxidation state: in a salt it's usually smaller, and in an alloy it also counts how the atoms share the space.", "Our own script averages the atoms' charges, and gives any maximum of the density on a bond between two like atoms of a non-metal or metalloid to those atoms.", "The remaining notes are on the crystal's structure and ground state.", "r²SCAN+U can choose the wrong magnetic order, or give one to a crystal that really has none.", "A U can give moments to a compound with one d electron that really has none, as it does the metal SrVO₃, and VO₂, whose ions really pair."], "caution": "The crystal's structure or ground state is in some doubt; see the notes after the results.", "values": {"mean_charges_e": {"Na": 0.91, "V": 2.26, "C": 2.34, "As": 2.88, "O": -1.2}, "charges_of_unlike_sites_e": {"O1": -1.17, "O2": -1.21, "O3": -1.22, "O4": -1.12, "O5": -1.28, "O6": -1.22, "O7": -1.17}, "mean_basin_volumes_Å3": {"Na": 9.4, "V": 7.1, "C": 3.5, "As": 7.7, "O": 16.4}}, "structure": {"cell": {"a": 5.345, "b": 6.387, "c": 8.935, "beta": 87.67}, "sites": [["Na", "2a", 0.179, 0, 0.3017], ["V", "2a", 0.2321, 0.791, 0.8256], ["C", "2a", 0.3545, 0.7643, 0.5682], ["As", "2a", 0.2948, 0.2834, 0.9413], ["O", "2a", 0.1192, 0.766, 0.6241], ["O", "2a", 0.1188, 0.2669, 0.0995], ["O", "2a", 0.2177, 0.4812, 0.83], ["O", "2a", 0.2336, 0.0698, 0.8322], ["O", "2a", 0.415, 0.7745, 0.4356], ["O", "2a", 0.3988, 0.7786, 0.0228], ["O", "2a", 0.5089, 0.7565, 0.6802]], "relaxed_in": "r²SCAN+U (U = 1 eV on V)", "starting_structure": "a calculated one from the Materials Project"}, "ground_state": {"method": "r²SCAN+U", "program": "our DFT code", "energy_above_hull_meV_per_atom": 80, "magnetic_order": "ferromagnetic", "kind_of_order_is_decided_in_this_method": false}, "notes_on_the_results": {"notes": ["The basins leave out 7% of the cell, where the density is under 0.001 electrons per bohr³.", "The remaining notes are on the crystal's structure and ground state.", "The crystal's relaxation moved far from the starting structure.", "The magnetic order is undecided, since the lowest states are too close to rank with confidence.", "The gap depends on the order: in r²SCAN+U and on the same k-points, another state, with opposed spins and no net moment, has a gap that is 0.15 eV wider."]}, "run_times": {"this_property": ["Our DFT code, r²SCAN+U single point with Bader charges (22 atoms, 144 k-points, spin-polarised): 76 s on 16 vCPUs (Intel Xeon)."]}}